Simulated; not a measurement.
{"formula": "K3B6O10Br", "space_group": "R3m", "property": "point defect", "of": {"defect": "Be on B's site", "site": ["B", "9b", 0.2461, 0.7539, 0.3359]}, "method": {"name": "DD-RSH-CAM supercell at one k-point, with the atoms held where r²SCAN left them after a search in PBEsol, and corrected for its size", "program": "VASP 6.6.1, with our DFT code for the band gap and the permittivities, and pydefect 0.10.1 for the correction", "known_error": "Four deep acceptors' levels were 0.4 to 1.2 eV deeper than measured."}, "notes": ["VASP then ran DD-RSH-CAM on four of the defect's structures and on the perfect cell, with the atoms held. Those are the states that were stable in r²SCAN or might become so, and the hybrid hasn't tested any other charge. The valence-band top is the perfect cell's highest level, moved by r²SCAN's step from its k-point to the true top, and the gap of 8.8 eV is DD-RSH-CAM's by our DFT code. DD-RSH-CAM's share of exact exchange falls from 100% at short range to 40% at long range, which is the inverse of the crystal's electronic permittivity, and is half way between at 0.3 Å.", "This Be has no valence electron left to give once the defect's charge is −1, so at +1 the further holes are on the host's atoms. Only the nearest neighbours are listed, so longer bonds may be left out.", "The remaining notes are on the crystal's structure and ground state.", "The gap in r²SCAN is typically 20 to 30% too narrow, by our tests."], "caution": "Some of these results are doubtful; see the notes after them.", "values": {"host_band_gap_eV": 8.84, "stable_charges": [1, 0, -1], "further_charges_may_be_stable": true, "transition_levels": [{"charges": "+1/0", "above_valence_band_eV": 0.35, "below_conduction_band_eV": 8.49}, {"charges": "0/-1", "above_valence_band_eV": 2.06, "below_conduction_band_eV": 6.78}]}, "structure": {"cell": {"a": 10.114, "c": 8.859}, "sites": [["K", "9b", 0.1527, 0.8473, 0], ["B", "9b", 0.1501, 0.8499, 0.5538], ["B", "9b", 0.2461, 0.7539, 0.3359], ["O", "3a", 0, 0, 0.6624], ["O", "9b", 0.2222, 0.7778, 0.4928], ["O", "18c", 0.1002, 0.4328, 0.2572], ["Br", "3a", 0, 0, 0.2205]], "relaxed_in": "r²SCAN", "starting_structure": "a measured one from the Crystallography Open Database"}, "ground_state": {"method": "r²SCAN", "program": "our DFT code", "energy_above_hull_meV_per_atom": 0, "magnetic_order": "none"}, "notes_on_the_results": {"notes": ["Charges from +3 to −1 were calculated, in a supercell of 80 atoms whose images lie 10.1 Å apart. There, at one mean-value k-point, away from Γ, VASP relaxed 15 defect structures with PBEsol, and then, with r²SCAN, the best at each charge that the defect held. A relaxation stops, often at its first step in the second functional, once it is predicted to gain under 4 meV more in the first or 8 meV in the second, and that gain is counted. One that runs out of steps may have up to 50 meV left. The size correction (after Kumagai and Oba) uses a static permittivity of 4.9 to 5.1 by axis. Of two sites it is on the one that is lowest at a charge of −1, by 0.81 eV in PBEsol. Its other charges were started only there, and on another site its levels may differ.", "As the Fermi level rises through the gap, the defect's charge goes from +1 to 0, then −1. (+1/0) lies 0.35 eV above the valence-band top and 8.49 eV below the conduction-band bottom. (0/−1) lies 2.06 eV above the valence-band top and 6.78 eV below the conduction-band bottom.", "Counting from the valence-band top, the study from r²SCAN's energies, in HSE06's gap of 6.7 eV, has (0/−1) at 1.99 eV. That puts (0/−1) 4.66 eV below HSE06's conduction-band bottom. That study's energy at a charge of 0 isn't plain r²SCAN's, whose self-interaction tends to spread a carrier. The trapped hole's energy is taken from its orbital, as calculated in the same structure without that carrier.", "At a charge of −1, it has 4 O at 1.59 to 1.66 Å, where B had 4 O at 1.45 to 1.53 Å. At a charge of 0, with one unpaired electron and 83% of the atoms' spin on one O, it has 4 O at 1.55 to 1.71 Å, where B had 4 O at 1.45 to 1.53 Å. At a charge of +1, it has 4 O at 1.48 to 1.80 Å, where B had 4 O at 1.45 to 1.53 Å, and lies 0.3 Å off the site, and two O have formed a bond of 1.57 Å.", "At a charge of +1, DD-RSH-CAM leaves a force of 2.2 eV/Å, net of any in the perfect cell, on an atom, so that state might gain up to some tenths of an eV by relaxing. With self-interaction taken out, the study in r²SCAN traps a hole 1.99 eV from the valence-band top, at a charge of 0. Methods can differ by half an eV or more on such a carrier, even on one structure.", "No starting structure put a second hole into the first one's distortion, so a state with two may lie lower than any here, which would deepen its level or add one.", "In the study in r²SCAN, the last hole at a charge of +1 is bound hardly more deeply, if at all, than one that traps itself in the perfect crystal, which gains 0.72 eV with its self-interaction avoided. So it may belong or pass to the host, and that charge may not be stable. In our tests on nine oxides of Zn, Cd or main-group metals, DD-RSH-CAM's gap was always wider than the measured one, by 0.7 eV on average. So this gap may be too wide, and levels may lie nearer one edge or both than is given."]}, "run_times": {"this_property": ["Our DFT code, r²SCAN DFPT permittivity and Born charges with their ground state (20 atoms, 54 k-points, further k-points of its own for the field's response): 7 s on 16 vCPUs (AMD EPYC).", "Our DFT code, RPA@r²SCAN dielectric matrix at one q-point with its ground state (20 atoms, 4 k-points, 1,091 empty bands, 150 eV screening cutoff): 12 s on 16 vCPUs (AMD EPYC).", "Our DFT code, DD-RSH-CAM single point (20 atoms, 3×3×3 k-mesh): 44 s on 16 vCPUs (Intel Xeon).", "Our DFT code, r²SCAN single point (20 atoms, 54 k-points): 11 s on 4 vCPUs (AMD EPYC).", "Our DFT code, HSE06 single point (20 atoms, 3×3×3 k-mesh): 18 s on 16 vCPUs (Intel Xeon).", "Our DFT code, r²SCAN single point with band energies (20 atoms, 100 k-points, bands at 4 k-points): 15 s on 4 vCPUs (Intel Xeon).", "Our DFT code, r²SCAN DFPT Γ-point phonons, permittivity and Born charges with their ground state (20 atoms, 54 k-points, further k-points of its own for the field's response): 35 s on 16 vCPUs (AMD EPYC).", "pydefect, finite-size charge corrections, 22 runs: 2 to 3 s each on 4 vCPUs, summing to 48 s.", "Its runs, timed or not, include those on the perfect crystal, and the semilocal search for the defect's structures."]}}